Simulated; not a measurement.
{"material": "amorphous SrO on GaAs", "family": "amorphous insulators on silicon, germanium and other cubic channels", "design": {"channel": "GaAs", "host": "Sr", "guest": null, "share": 0.2, "nitrogen": 0}, "what": "one periodic stack of amorphous SrO and GaAs(001), with two interfaces", "formula": "Ga48Sr63As40O75", "method": "A stack is periodic, with two abrupt interfaces on GaAs(001), and has no native oxide, interlayer, hydrogen or fixed charge. Both of the channel's faces end in Ga. The insulator has just enough extra anions to take the electrons of the faces' cut bonds. The insulator was melted and quenched between the faces by the learned potential PET-MAD, with every mass set to 25 u, under restraints that keep the channel whole, its back bonds free of anions, the anions apart and the film unpolarised. Then r²SCAN relaxed it for up to about eight steps at one k-point, with the channel's inner planes held, and lined up the two sides by the potentials at their atoms. The insulator's edges are medians over 6 cells of the glass alone, which PET-MAD quenched and r²SCAN relaxed. They are from PBE0 with 1/ε∞ of exact exchange, in one snapshot of PET-MAD's zero-point and 300 K vibrations. The channel's edges are HSE06's at r²SCAN's lattice, with the valence edge raised as spin–orbit coupling raises r²SCAN's. The code is our DFT code, but for the channel's lattice and spin–orbit shift and the glass's ε∞, which are VASP's.", "check_against_measurements": {"summary": "This method failed its check, against internal photoemission from one group on 12 channels and photoemission from seven groups on silicon. Between channels, a change in the insulator's conduction edge over the channel's valence edge was 0.68 eV off (root mean square), where 0.5 was allowed and predicting no change gives 0.70. A change of insulator was 0.69 eV off for electrons, against 0.64, and 0.87 for holes, against 0.92. Without silica, both were about twice as far off as predicting no change. Against internal photoemission, the conduction edges of insulators other than silica lay 0.5 eV too low on silicon, on average, and 0.5 eV too high on germanium. Barriers for holes were 0.7 eV too high on average, and Al₂O₃'s and HfO₂'s on silicon 0.9 to 2.3 eV too high. Nine of the alloy channels weren't compared, SiGe among them. The channel's gap, which the barrier for electrons subtracts, is unchecked, as are the density, the permittivity and the bonds.", "properties": {}}, "caveats": ["The potential feels no long-range field, and it sets where the ions near the interface end up, and so the interface's dipole. Melting eight pairs again in r²SCAN moved their mean barriers by up to 0.7 eV, and the standard errors leave that out.", "A stack has a gap if r²SCAN gives it over 0.3 eV at its one k-point. The others are averaged in, and the mean is unsound if they are the majority.", "By our own rule, a cell is partly crystallised if its cations' strongest Bragg peak is over half a perfect crystal's. Glassy ones have 0.15 to 0.4 of it, and some lie between.", "The hybrid's gaps of these glasses can miss those of real films by about 2 eV either way. Silica's is 9.9 eV against a measured 8.9 (Afanas'ev and Stesmans, 2000)."], "this_stack": {"electron_barrier_ev": 0.662, "hole_barrier_ev": 2.232, "r2scan_gap_at_one_k_point_ev": 1.393}, "mean_of_all_stacks": {"electron_barrier_ev": 1.093, "hole_barrier_ev": 1.801, "percent_with_a_gap": 80.0}, "partly_crystallised": false, "strongest_bragg_peak_of_the_cations": 0.267, "mean_atom_of_the_channel_faces": {"bonds_to_insulator_anions": 2.0, "bonds_to_insulator_cations": 0.0, "bonds_along_the_face": 0.0, "share_with_under_four_bonds": 0.0}, "largest_force_left_ev_angstrom": 0.04, "quench_ps": 13.8, "structure_from_learned_potential": {"lattice_angstrom": [[11.336, 0.0, 0.0], [0.0, 11.336, 0.0], [0.0, 0.0, 37.832]], "sites_fractional": [["Ga", 0.0277, 0.0314, 0.3768], ["Ga", 0.2385, 0.236, 0.3751], ["Ga", 0.0252, 0.4999, 0.3728], ["Ga", 0.2164, 0.7322, 0.3773], ["Ga", 0.5063, 0.0241, 0.3754], ["Ga", 0.7201, 0.2491, 0.3775], ["Ga", 0.5144, 0.5182, 0.377], ["Ga", 0.74, 0.7264, 0.377], ["As", 0.1343, 0.3703, 0.3343], ["As", 0.3714, 0.124, 0.3363], ["As", 0.1243, 0.8816, 0.3389], ["As", 0.3692, 0.6288, 0.3399], ["As", 0.615, 0.3777, 0.3374], ["As", 0.8732, 0.1346, 0.3416], ["As", 0.6279, 0.8769, 0.3402], ["As", 0.8767, 0.6167, 0.3392], ["Ga", 0.9986, 0.2508, 0.2998], ["Ga", 0.2506, 0.9977, 0.2994], ["Ga", 0.9981, 0.7492, 0.3013], ["Ga", 0.2544, 0.5021, 0.299], ["Ga", 0.4968, 0.2494, 0.2995], ["Ga", 0.7524, 0.0016, 0.3014], ["Ga", 0.4998, 0.7529, 0.3013], ["Ga", 0.7485, 0.4995, 0.3005], ["As", 0.125, 0.125, 0.2622], ["As", 0.375, 0.375, 0.2622], ["As", 0.125, 0.625, 0.2622], ["As", 0.375, 0.875, 0.2622], ["As", 0.625, 0.125, 0.2622], ["As", 0.875, 0.375, 0.2622], ["As", 0.625, 0.625, 0.2622], ["As", 0.875, 0.875, 0.2622], ["Ga", 0.0, 0.0, 0.2247], ["Ga", 0.25, 0.25, 0.2247], ["Ga", 0.0, 0.5, 0.2247], ["Ga", 0.25, 0.75, 0.2247], ["Ga", 0.5, 0.0, 0.2247], ["Ga", 0.75, 0.25, 0.2247], ["Ga", 0.5, 0.5, 0.2247], ["Ga", 0.75, 0.75, 0.2247], ["As", 0.125, 0.375, 0.1873], ["As", 0.375, 0.125, 0.1873], ["As", 0.125, 0.875, 0.1873], ["As", 0.375, 0.625, 0.1873], ["As", 0.625, 0.375, 0.1873], ["As", 0.875, 0.125, 0.1873], ["As", 0.625, 0.875, 0.1873], ["As", 0.875, 0.625, 0.1873], ["Ga", 0.0, 0.25, 0.1498], ["Ga", 0.25, 0.0, 0.1498], ["Ga", 0.0, 0.75, 0.1498], ["Ga", 0.25, 0.5, 0.1498], ["Ga", 0.5, 0.25, 0.1498], ["Ga", 0.75, 0.0, 0.1498], ["Ga", 0.5, 0.75, 0.1498], ["Ga", 0.75, 0.5, 0.1498], ["As", 0.125, 0.125, 0.1124], ["As", 0.375, 0.375, 0.1124], ["As", 0.125, 0.625, 0.1124], ["As", 0.375, 0.875, 0.1124], ["As", 0.625, 0.125, 0.1124], ["As", 0.875, 0.375, 0.1124], ["As", 0.625, 0.625, 0.1124], ["As", 0.875, 0.875, 0.1124], ["Ga", 0.0048, 0.9966, 0.075], ["Ga", 0.2465, 0.2537, 0.0748], ["Ga", 0.9983, 0.5012, 0.074], ["Ga", 0.2507, 0.7486, 0.0748], ["Ga", 0.4987, 0.0005, 0.0741], ["Ga", 0.753, 0.2464, 0.0753], ["Ga", 0.5025, 0.4972, 0.0751], ["Ga", 0.7475, 0.7529, 0.0745], ["As", 0.1198, 0.3752, 0.0346], ["As", 0.3732, 0.1309, 0.0381], ["As", 0.1292, 0.8713, 0.0349], ["As", 0.3756, 0.622, 0.0387], ["As", 0.6244, 0.3652, 0.0371], ["As", 0.8857, 0.1272, 0.039], ["As", 0.6196, 0.8742, 0.0344], ["As", 0.8737, 0.63, 0.0372], ["Ga", 0.0178, 0.2291, 0.9961], ["Ga", 0.2393, 0.0194, 0.0006], ["Ga", 0.983, 0.7693, 0.9976], ["Ga", 0.2654, 0.4867, 0.0007], ["Ga", 0.4783, 0.2682, 0.9984], ["Ga", 0.7725, 0.9913, 0.0041], ["Ga", 0.5094, 0.722, 0.9981], ["Ga", 0.7328, 0.5084, 0.0034], ["Sr", 0.8572, 0.8767, 0.7685], ["Sr", 0.2173, 0.2458, 0.4661], ["O", 0.1775, 0.0774, 0.5865], ["Sr", 0.2977, 0.6641, 0.4994], ["O", 0.7987, 0.7385, 0.6675], ["O", 0.1937, 0.036, 0.4905], ["Sr", 0.0022, 0.7953, 0.6747], ["Sr", 0.7153, 0.4768, 0.5629], ["O", 0.0487, 0.2554, 0.6452], ["O", 0.3199, 0.9856, 0.9598], ["O", 0.7159, 0.697, 0.5383], ["O", 0.2722, 0.6787, 0.7845], ["O", 0.496, 0.7726, 0.4843], ["Sr", 0.0037, 0.4533, 0.6221], ["Sr", 0.2648, 0.2689, 0.6083], ["Sr", 0.0199, 0.492, 0.9441], ["Sr", 0.5215, 0.3047, 0.4364], ["Sr", 0.434, 0.5315, 0.9364], ["O", 0.3679, 0.3756, 0.9806], ["O", 0.5148, 0.2082, 0.955], ["O", 0.2309, 0.5613, 0.9592], ["Sr", 0.1408, 0.0004, 0.8577], ["Sr", 0.8957, 0.4007, 0.4507], ["O", 0.0705, 0.581, 0.6692], ["O", 0.2053, 0.8139, 0.8839], ["O", 0.531, 0.1512, 0.8193], ["O", 0.2671, 0.1667, 0.8784], ["O", 0.431, 0.2497, 0.5714], ["O", 0.4221, 0.2026, 0.4861], ["Sr", 0.9929, 0.7419, 0.8849], ["O", 0.1994, 0.867, 0.6896], ["O", 0.9565, 0.2645, 0.9529], ["Sr", 0.546, 0.9917, 0.9474], ["O", 0.125, 0.116, 0.9796], ["Sr", 0.4371, 0.0065, 0.8566], ["O", 0.933, 0.9668, 0.8799], ["Sr", 0.3455, 0.0896, 0.539], ["O", 0.199, 0.3411, 0.7997], ["O", 0.5546, 0.4647, 0.8008], ["O", 0.9017, 0.5876, 0.4798], ["Sr", 0.5939, 0.1302, 0.5904], ["O", 0.1697, 0.4344, 0.5843], ["Sr", 0.2446, 0.4996, 0.4242], ["O", 0.0959, 0.6352, 0.3914], ["Sr", 0.683, 0.6148, 0.4772], ["O", 0.8758, 0.4412, 0.8004], ["O", 0.3166, 0.2982, 0.4122], ["Sr", 0.1672, 0.3395, 0.6974], ["Sr", 0.9328, 0.6857, 0.5354], ["O", 0.4097, 0.5967, 0.5513], ["Sr", 0.0957, 0.9223, 0.5438], ["O", 0.9136, 0.5057, 0.5683], ["O", 0.4535, 0.9609, 0.4173], ["O", 0.3731, 0.4861, 0.8765], ["Sr", 0.876, 0.5647, 0.7051], ["O", 0.7161, 0.3091, 0.8808], ["Sr", 0.2961, 0.1909, 0.9393], ["Sr", 0.1998, 0.6624, 0.7166], ["Sr", 0.6503, 0.6518, 0.7879], ["Sr", 0.3489, 0.4854, 0.78], ["O", 0.4043, 0.03, 0.7424], ["O", 0.9554, 0.8656, 0.4962], ["Sr", 0.3398, 0.1733, 0.7875], ["O", 0.7406, 0.0693, 0.9632], ["O", 0.0476, 0.4118, 0.4123], ["Sr", 0.2443, 0.9626, 0.4321], ["Sr", 0.4838, 0.7474, 0.422], ["O", 0.0327, 0.5181, 0.8799], ["Sr", 0.7576, 0.2401, 0.5101], ["Sr", 0.4877, 0.4019, 0.6945], ["Sr", 0.7641, 0.9927, 0.4166], ["Sr", 0.9665, 0.7481, 0.4414], ["O", 0.0112, 0.7156, 0.9523], ["O", 0.5449, 0.9877, 0.5431], ["Sr", 0.7332, 0.2795, 0.9437], ["O", 0.6153, 0.9937, 0.8883], ["Sr", 0.5263, 0.7705, 0.5468], ["Sr", 0.7064, 0.8258, 0.859], ["Sr", 0.7676, 0.6995, 0.9501], ["Sr", 0.9124, 0.1782, 0.6907], ["Sr", 0.0659, 0.4312, 0.5281], ["Sr", 0.002, 0.6078, 0.7944], ["Sr", 0.4331, 0.3937, 0.5247], ["O", 0.6439, 0.4209, 0.5044], ["O", 0.9745, 0.2658, 0.4957], ["O", 0.2446, 0.4548, 0.4881], ["O", 0.3452, 0.2528, 0.6679], ["Sr", 0.1551, 0.0489, 0.6527], ["O", 0.8245, 0.0953, 0.7874], ["Sr", 0.3349, 0.6875, 0.8494], ["O", 0.9786, 0.9592, 0.4175], ["O", 0.9501, 0.9993, 0.6542], ["Sr", 0.7509, 0.1206, 0.8523], ["O", 0.157, 0.7189, 0.545], ["O", 0.4604, 0.755, 0.9531], ["Sr", 0.1913, 0.9787, 0.7426], ["O", 0.5903, 0.242, 0.7229], ["Sr", 0.6206, 0.0768, 0.7644], ["Sr", 0.626, 0.7557, 0.6978], ["O", 0.7383, 0.3133, 0.4206], ["Sr", 0.711, 0.3789, 0.76], ["O", 0.7648, 0.2433, 0.5735], ["Sr", 0.7683, 0.9124, 0.524], ["O", 0.8696, 0.8777, 0.983], ["O", 0.6119, 0.1331, 0.3938], ["O", 0.266, 0.7512, 0.4246], ["O", 0.6103, 0.6006, 0.9845], ["Sr", 0.9818, 0.0608, 0.4737], ["O", 0.9896, 0.7218, 0.7392], ["Sr", 0.9514, 0.1432, 0.5932], ["Sr", 0.7844, 0.9025, 0.6266], ["O", 0.6104, 0.003, 0.6445], ["O", 0.0949, 0.1516, 0.7255], ["Sr", 0.5295, 0.0111, 0.4781], ["O", 0.1446, 0.1239, 0.3983], ["O", 0.7634, 0.7834, 0.4222], ["O", 0.5092, 0.796, 0.8313], ["O", 0.8073, 0.4829, 0.9614], ["O", 0.9114, 0.3618, 0.7227], ["O", 0.8433, 0.7333, 0.8135], ["Sr", 0.4144, 0.85, 0.7775], ["Sr", 0.4787, 0.0988, 0.6867], ["Sr", 0.9386, 0.0355, 0.9388], ["O", 0.6276, 0.6232, 0.3902], ["Sr", 0.8277, 0.4836, 0.8618], ["Sr", 0.5267, 0.3461, 0.8514], ["O", 0.6472, 0.8496, 0.7538], ["O", 0.8947, 0.9515, 0.5715], ["O", 0.7847, 0.6728, 0.8919], ["Sr", 0.9912, 0.2707, 0.7762], ["O", 0.3175, 0.4822, 0.719], ["O", 0.2686, 0.9872, 0.8072], ["Sr", 0.253, 0.6171, 0.5904], ["Sr", 0.1921, 0.3758, 0.862], ["Sr", 0.2438, 0.7835, 0.9456], ["O", 0.4603, 0.5099, 0.423], ["O", 0.6582, 0.5638, 0.7255], ["O", 0.7422, 0.055, 0.4766]]}, "structure_after_r2scan": {"lattice_angstrom": [[11.336, 0.0, 0.0], [0.0, 11.336, 0.0], [0.0, 0.0, 37.832]], "sites_fractional": [["Ga", 0.0269, 0.0285, 0.376], ["Ga", 0.2371, 0.2352, 0.3753], ["Ga", 0.026, 0.5003, 0.3728], ["Ga", 0.2191, 0.7315, 0.3766], ["Ga", 0.5091, 0.0231, 0.3746], ["Ga", 0.7242, 0.2477, 0.3769], ["Ga", 0.5141, 0.5172, 0.3754], ["Ga", 0.7404, 0.7267, 0.376], ["As", 0.1342, 0.3703, 0.3344], ["As", 0.3714, 0.124, 0.3364], ["As", 0.125, 0.8804, 0.3383], ["As", 0.3688, 0.6278, 0.3388], ["As", 0.6168, 0.3759, 0.337], ["As", 0.8746, 0.1338, 0.3409], ["As", 0.6291, 0.8772, 0.3393], ["As", 0.8776, 0.6162, 0.339], ["Ga", 0.9992, 0.2509, 0.2997], ["Ga", 0.2508, 0.9979, 0.2993], ["Ga", 0.9985, 0.7487, 0.3013], ["Ga", 0.2535, 0.5012, 0.2989], ["Ga", 0.497, 0.2487, 0.2995], ["Ga", 0.7532, 0.0024, 0.3012], ["Ga", 0.5001, 0.7525, 0.3012], ["Ga", 0.7485, 0.4993, 0.3004], ["As", 0.125, 0.125, 0.2622], ["As", 0.375, 0.375, 0.2622], ["As", 0.125, 0.625, 0.2622], ["As", 0.375, 0.875, 0.2622], ["As", 0.625, 0.125, 0.2622], ["As", 0.875, 0.375, 0.2622], ["As", 0.625, 0.625, 0.2622], ["As", 0.875, 0.875, 0.2622], ["Ga", 0.0, 0.0, 0.2247], ["Ga", 0.25, 0.25, 0.2247], ["Ga", 0.0, 0.5, 0.2247], ["Ga", 0.25, 0.75, 0.2247], ["Ga", 0.5, 0.0, 0.2247], ["Ga", 0.75, 0.25, 0.2247], ["Ga", 0.5, 0.5, 0.2247], ["Ga", 0.75, 0.75, 0.2247], ["As", 0.125, 0.375, 0.1873], ["As", 0.375, 0.125, 0.1873], ["As", 0.125, 0.875, 0.1873], ["As", 0.375, 0.625, 0.1873], ["As", 0.625, 0.375, 0.1873], ["As", 0.875, 0.125, 0.1873], ["As", 0.625, 0.875, 0.1873], ["As", 0.875, 0.625, 0.1873], ["Ga", 0.0, 0.25, 0.1498], ["Ga", 0.25, 0.0, 0.1498], ["Ga", 0.0, 0.75, 0.1498], ["Ga", 0.25, 0.5, 0.1498], ["Ga", 0.5, 0.25, 0.1498], ["Ga", 0.75, 0.0, 0.1498], ["Ga", 0.5, 0.75, 0.1498], ["Ga", 0.75, 0.5, 0.1498], ["As", 0.125, 0.125, 0.1124], ["As", 0.375, 0.375, 0.1124], ["As", 0.125, 0.625, 0.1124], ["As", 0.375, 0.875, 0.1124], ["As", 0.625, 0.125, 0.1124], ["As", 0.875, 0.375, 0.1124], ["As", 0.625, 0.625, 0.1124], ["As", 0.875, 0.875, 0.1124], ["Ga", 0.0038, 0.9973, 0.0747], ["Ga", 0.2475, 0.2532, 0.0746], ["Ga", 0.9975, 0.5021, 0.0743], ["Ga", 0.2502, 0.7489, 0.0746], ["Ga", 0.4986, 0.0007, 0.074], ["Ga", 0.7527, 0.2465, 0.0752], ["Ga", 0.5016, 0.4979, 0.0748], ["Ga", 0.7468, 0.7535, 0.0743], ["As", 0.1204, 0.3769, 0.0354], ["As", 0.3748, 0.131, 0.0377], ["As", 0.1273, 0.8704, 0.0346], ["As", 0.3741, 0.6222, 0.0381], ["As", 0.6236, 0.3653, 0.037], ["As", 0.8842, 0.1279, 0.0385], ["As", 0.6176, 0.8739, 0.034], ["As", 0.8725, 0.6292, 0.0372], ["Ga", 0.0198, 0.2332, 0.9969], ["Ga", 0.2396, 0.0187, 0.0007], ["Ga", 0.9788, 0.7683, 0.9972], ["Ga", 0.2635, 0.4869, 1.0], ["Ga", 0.4791, 0.2697, 0.9975], ["Ga", 0.7697, 0.9917, 0.0033], ["Ga", 0.5077, 0.7212, 0.9971], ["Ga", 0.7317, 0.5084, 0.0031], ["Sr", 0.8666, 0.8933, 0.7757], ["Sr", 0.2221, 0.2455, 0.4677], ["O", 0.1847, 0.0727, 0.5855], ["Sr", 0.3028, 0.6629, 0.4995], ["O", 0.8012, 0.7271, 0.6695], ["O", 0.1985, 0.0351, 0.4899], ["Sr", 0.001, 0.7789, 0.6804], ["Sr", 0.727, 0.4752, 0.5642], ["O", 0.058, 0.2452, 0.6461], ["O", 0.3165, 0.9859, 0.9591], ["O", 0.7219, 0.6972, 0.539], ["O", 0.2675, 0.6619, 0.7867], ["O", 0.5011, 0.7706, 0.4848], ["Sr", 0.0093, 0.4487, 0.6263], ["Sr", 0.2702, 0.2648, 0.6101], ["Sr", 0.0185, 0.4949, 0.9415], ["Sr", 0.523, 0.3024, 0.4349], ["Sr", 0.4354, 0.5285, 0.9363], ["O", 0.3665, 0.3755, 0.9805], ["O", 0.5155, 0.2127, 0.9535], ["O", 0.2279, 0.5577, 0.9577], ["Sr", 0.1364, 0.0013, 0.8584], ["Sr", 0.8994, 0.3993, 0.4514], ["O", 0.0668, 0.5543, 0.6809], ["O", 0.1894, 0.8131, 0.8844], ["O", 0.5053, 0.1529, 0.8163], ["O", 0.2588, 0.165, 0.8798], ["O", 0.4361, 0.2481, 0.572], ["O", 0.4277, 0.2034, 0.4864], ["Sr", 0.9746, 0.7542, 0.8827], ["O", 0.2091, 0.845, 0.6846], ["O", 0.9621, 0.2688, 0.9531], ["Sr", 0.5442, 0.9951, 0.9463], ["O", 0.1252, 0.1178, 0.9809], ["Sr", 0.4249, 0.013, 0.857], ["O", 0.9352, 0.9868, 0.8816], ["Sr", 0.352, 0.0898, 0.5394], ["O", 0.2005, 0.3343, 0.798], ["O", 0.5757, 0.4578, 0.8042], ["O", 0.9049, 0.5873, 0.4805], ["Sr", 0.6021, 0.1296, 0.5909], ["O", 0.1753, 0.4346, 0.5877], ["Sr", 0.2469, 0.4987, 0.4243], ["O", 0.0984, 0.6353, 0.3907], ["Sr", 0.6883, 0.615, 0.479], ["O", 0.8691, 0.4955, 0.7875], ["O", 0.3155, 0.295, 0.4128], ["Sr", 0.18, 0.3266, 0.6989], ["Sr", 0.9385, 0.686, 0.5358], ["O", 0.4137, 0.5977, 0.5518], ["Sr", 0.1003, 0.9227, 0.5425], ["O", 0.9242, 0.51, 0.5713], ["O", 0.4599, 0.9597, 0.4169], ["O", 0.3734, 0.4772, 0.8757], ["Sr", 0.8791, 0.5334, 0.7162], ["O", 0.7294, 0.3081, 0.879], ["Sr", 0.2908, 0.1945, 0.9405], ["Sr", 0.2146, 0.6486, 0.7174], ["Sr", 0.6914, 0.6253, 0.7865], ["Sr", 0.3632, 0.4741, 0.783], ["O", 0.4085, 0.0006, 0.7412], ["O", 0.9583, 0.8661, 0.4959], ["Sr", 0.3243, 0.1583, 0.7807], ["O", 0.7406, 0.0697, 0.9619], ["O", 0.0493, 0.4132, 0.4125], ["Sr", 0.2497, 0.9635, 0.4307], ["Sr", 0.4889, 0.7456, 0.4221], ["O", 0.0318, 0.5206, 0.8746], ["Sr", 0.7607, 0.2385, 0.5107], ["Sr", 0.5017, 0.3919, 0.697], ["Sr", 0.7624, 0.9904, 0.4164], ["Sr", 0.9682, 0.7469, 0.4409], ["O", 0.0056, 0.7154, 0.9517], ["O", 0.5498, 0.9871, 0.543], ["Sr", 0.738, 0.2819, 0.9434], ["O", 0.6116, 0.9943, 0.8859], ["Sr", 0.5316, 0.7703, 0.5474], ["Sr", 0.6779, 0.8158, 0.8582], ["Sr", 0.7644, 0.6984, 0.9496], ["Sr", 0.9258, 0.1583, 0.6908], ["Sr", 0.0718, 0.4298, 0.5306], ["Sr", 0.0302, 0.6346, 0.7975], ["Sr", 0.4412, 0.3931, 0.5254], ["O", 0.6517, 0.4216, 0.5059], ["O", 0.979, 0.2645, 0.4969], ["O", 0.2488, 0.4537, 0.4893], ["O", 0.3529, 0.243, 0.669], ["Sr", 0.1655, 0.0252, 0.6499], ["O", 0.8187, 0.1148, 0.7907], ["Sr", 0.3185, 0.6811, 0.8532], ["O", 0.9759, 0.9574, 0.4166], ["O", 0.9618, 0.9812, 0.655], ["Sr", 0.7696, 0.1107, 0.8573], ["O", 0.1616, 0.7183, 0.5445], ["O", 0.4572, 0.753, 0.9521], ["Sr", 0.1801, 0.9455, 0.7417], ["O", 0.5815, 0.226, 0.7266], ["Sr", 0.6103, 0.0626, 0.7679], ["Sr", 0.6361, 0.7438, 0.7028], ["O", 0.7439, 0.3093, 0.4204], ["Sr", 0.7122, 0.3438, 0.7641], ["O", 0.7726, 0.2471, 0.5742], ["Sr", 0.7723, 0.9126, 0.5245], ["O", 0.8666, 0.8773, 0.9827], ["O", 0.6142, 0.133, 0.3924], ["O", 0.2712, 0.7522, 0.4234], ["O", 0.6087, 0.5996, 0.984], ["Sr", 0.9844, 0.0602, 0.4726], ["O", 0.0184, 0.7685, 0.745], ["Sr", 0.958, 0.1406, 0.5936], ["Sr", 0.793, 0.8923, 0.6275], ["O", 0.6246, 0.0066, 0.6437], ["O", 0.1031, 0.139, 0.7299], ["Sr", 0.5325, 0.0097, 0.4782], ["O", 0.1433, 0.1211, 0.3972], ["O", 0.7632, 0.7797, 0.4217], ["O", 0.4802, 0.8052, 0.8376], ["O", 0.8065, 0.4836, 0.961], ["O", 0.8973, 0.3304, 0.7245], ["O", 0.8708, 0.755, 0.8214], ["Sr", 0.4074, 0.8337, 0.7811], ["Sr", 0.4831, 0.0854, 0.687], ["Sr", 0.9473, 0.039, 0.942], ["O", 0.6254, 0.6246, 0.387], ["Sr", 0.8281, 0.4888, 0.8582], ["Sr", 0.5315, 0.3345, 0.8528], ["O", 0.6643, 0.8348, 0.7601], ["O", 0.9, 0.9519, 0.5717], ["O", 0.7704, 0.6654, 0.8907], ["Sr", 0.9979, 0.2596, 0.7754], ["O", 0.3301, 0.4707, 0.7212], ["O", 0.2535, 0.9774, 0.805], ["Sr", 0.2574, 0.6197, 0.5902], ["Sr", 0.1935, 0.3683, 0.8609], ["Sr", 0.2367, 0.782, 0.946], ["O", 0.4622, 0.5067, 0.4215], ["O", 0.6585, 0.5448, 0.7254], ["O", 0.7448, 0.0538, 0.4768]]}, "definitions": "The barrier for holes is the channel's valence edge less the insulator's, and that for electrons is the insulator's conduction edge less the channel's. By our own rule, the glass's valence edge passes over one filled level for every 20 anions, which in oxides usually puts it 0.2 to 0.7 eV under the highest, and with nitrogen can put it further. Its conduction edge passes over up to as many empty levels that are spread over fewer than ten atoms.", "run_times": ["r²SCAN and HSE06 on the channel's crystal in our DFT code (8 atoms): 46 s on 16 vCPUs (Intel Xeon).", "melt, quench and vibrations of the glass with PET-MAD, 6 runs (100 atoms): 852 to 1,405 s each on 4 vCPUs (AMD EPYC, Intel Xeon).", "r²SCAN relaxation of the glass in our DFT code, 6 runs (100 atoms): 129 to 1,080 s each on 16 vCPUs (AMD EPYC, Intel Xeon).", "levels of the glass in our DFT code, once with HSE06 and twice with dielectric-dependent PBE0, 6 runs (100 atoms): 289 to 394 s each on 16 vCPUs (AMD EPYC, Intel Xeon).", "melt and quench of the insulator on the channel with PET-MAD, 10 runs (226 atoms): 656 to 1,716 s each on 16 vCPUs (AMD EPYC, Intel Xeon).", "r²SCAN relaxation of the stack in our DFT code, 10 runs (226 atoms): 315 to 795 s each on 16 vCPUs (Intel Xeon)."]}